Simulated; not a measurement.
{"formula": "K2AgIn3Se6", "space_group": "C2/c", "property": "an insulator's quasiparticle gap, as photoemission measures it", "method": {"name": "G₀W₀, starting from the crystal as relaxed in r²SCAN+rVV10", "program": "dft", "settings": {"start": "r²SCAN"}, "as_run": ["G₀W₀ from r²SCAN, by the DFT code, on the structure that r²SCAN+rVV10 relaxed in the DFT code, with the screening's full dependence on frequency and without spin–orbit coupling or phonons."], "by_quantity": ["band gap, least direct gap: G₀W₀ from r²SCAN"], "in_general": "One step of many-body perturbation theory corrects a starting functional's band edges for screened exchange and correlation. Excitons, phonons and spin–orbit coupling, which usually lower absorption edges, are left out. Started from r²SCAN it averaged 0.1 eV above 24 simple solids' measured gaps, and started from HSE06 0.3, scattering by 0.2. Those tests extrapolated the basis, where this calculation takes the DFT code's correction for it, and their errors needn't hold where compact d or f levels form a band edge. The DFT code calculates the quasiparticle levels. Our own scripts extrapolate them in k-points, apply the DFT code's correction for the incomplete basis, interpolate the corrections onto the crystal's denser bands, and for heavy atoms may estimate spin–orbit coupling from its effect in r²SCAN."}, "notes": ["G₀W₀ from r²SCAN, by the DFT code, on the structure that r²SCAN+rVV10 relaxed in the DFT code, with the screening's full dependence on frequency and without spin–orbit coupling or phonons."], "caution": "Some of these results are doubtful; see the notes after them.", "values": {"band_gap_by_G₀W₀_from_r²SCAN_in_eV": 2.62, "least_direct_gap_by_G₀W₀_from_r²SCAN_in_eV": 2.62, "excess_of_the_least_direct_gap_over_the_band_gap_by_G₀W₀_from_r²SCAN_in_eV": 0}, "structure": {"cell": {"a": 11.674, "b": 11.668, "c": 21.268, "beta": 98.1}, "sites": [["K", "8f", 0.07, 0.1775, 0.0837], ["K", "8f", 0.1545, 0.4504, 0.4163], ["Ag", "4e", 0, 0.0628, 0.25], ["Ag", "4e", 0, 0.5667, 0.25], ["In", "8f", 0.0355, 0.1845, 0.8901], ["In", "8f", 0.2132, 0.4364, 0.6107], ["In", "8f", 0.247, 0.186, 0.75], ["Se", "8f", 0.046, 0.3345, 0.5375], ["Se", "8f", 0.0995, 0.4258, 0.1743], ["Se", "8f", 0.118, 0.0531, 0.6736], ["Se", "8f", 0.1396, 0.2018, 0.3262], ["Se", "8f", 0.1565, 0.0363, 0.9628], ["Se", "8f", 0.1563, 0.317, 0.8267]], "relaxed_in": "r²SCAN+rVV10", "starting_structure": "a calculated one from the Materials Project"}, "notes_on_the_results": {"notes": ["Band gap by G₀W₀: 2.62 eV, direct, at Γ.", "In r²SCAN without rVV10, G₀W₀'s two edge states lie 1.61 eV apart. With bare exact exchange in place of r²SCAN's exchange and correlation they would lie 7.8 eV apart, so screening takes back 5.2 eV. The quasiparticles' weights Z are 0.76 at the top and 0.80 at the bottom.", "Convergence: 4 k-points, with the screening and the empty bands cut off at 100 eV, give an unconverged 2.36 eV between the final edge states. Extrapolating the mesh, from 2 and 4 points, changes that by +0.09 eV. The DFT code's own correction for the incomplete basis, taken from two further runs on that finer mesh, one without it and one with it and with the program's own choice of bands and screening cutoff, changes those states' separation by +0.17 eV. The numerical error is about ±0.26 eV, mostly from the basis. That error's share from the basis isn't measured for this crystal, but is taken as 40% of the correction, and at least 0.25 eV.", "The compact d levels of Ag converge very slowly with the basis in GW, so where they form a band edge, the gap rests on the DFT code's correction for that basis, and may be off by a few tenths of an eV. Spin–orbit coupling narrows r²SCAN's gap by 0.08 eV, and with its effect on each edge G₀W₀ would give about 2.54 eV."], "on_the_method": {"caveats": ["The compact d levels of Ag converge very slowly with the basis in GW, so where they form a band edge, the gap rests on the DFT code's correction for that basis, and may be off by a few tenths of an eV.", "The numerical error is about ±0.26 eV, mostly from the basis. That error's share from the basis isn't measured for this crystal, but is taken as 40% of the correction, and at least 0.25 eV."], "uncertainty_of_the_calculation": {"band gap": "0.26 eV"}}}, "run_times": {"this_calculation": ["G₀W₀@r²SCAN quasiparticle energies with their ground state, 2 runs (48 atoms, 3,600 bands, 100 eV screening cutoff): 2.3 min (4 k-points) and 3.9 min (2 k-points) on 60 vCPUs (Intel Xeon).", "G₀W₀@r²SCAN quasiparticle energies without the basis correction, with their ground state (48 atoms, 4 k-points, 3,600 bands, 100 eV screening cutoff): 5.3 min on 60 vCPUs (Intel Xeon).", "G₀W₀@r²SCAN quasiparticle energies with the basis correction, with their ground state (48 atoms, 4 k-points, 2,075 bands, 101 eV screening cutoff): 79 s on 60 vCPUs (Intel Xeon).", "r²SCAN single point, 2 runs (48 atoms): 12 s (9 k-points) and 53 s (36 k-points) on 16 vCPUs.", "r²SCAN single point with band energies, 2 runs (48 atoms, 9 k-points): 17 s (bands at 5 k-points) and 55 s (bands at 40 k-points) on 16 vCPUs.", "r²SCAN+SOC single point with band energies (48 atoms, 9 k-points, with a search for the band edges over many further k-points): 7.8 min on 16 vCPUs (Intel Xeon).", "Together these used 15 vCPU-hours."]}}